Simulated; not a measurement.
{"formula": "Mg2Co5GeB2", "space_group": "P4/mbm", "property": "relaxed structure and formation energy", "method": {"name": "r²SCAN", "program": "dft", "known_error": "On magnetic metals in our tests, it missed measured formation enthalpies by 0.08 eV per atom and volumes by 2% on average. Its competing phases and elements may have used any of our builds. Put on one zero, their energies agreed within 0.13 meV per atom in nine of ten, but about one magnetic run in fifty ended in another state."}, "notes": ["A learned potential took the relaxation's first steps, and DFT finished it. No distortion of lower symmetry was looked for, except any that an order of spins or orbitals brings, so the crystal may be unstable against one.", "The hull is built from a list of measured and predicted phases of these elements, in the same method. Most of those were relaxed by a learned potential and then loosely by DFT, which in a few left the potential's cell as it was.", "In our tests the cohesive energies of 22 transition metals missed by 0.4 eV per atom on average, and a compound carries its elements' errors in proportion.", "The states at the Fermi level are averaged over about 0.1 eV.", "A label such as Co1 counts that element's sites, in the structure's order.", "Our list of phases has no other structure of this formula, so none was compared.", "r²SCAN puts the magnetic metals Cr, Fe and Co too low in energy beside many of their compounds, so one that has been made can seem unstable, most of all where that element is among its competing phases. In our tests, the formation energies of CoSb, Co₂P, Zr₂Co, HfCo₂, FeGe, FeSi and Cr₃Si lay about 0.1 to 0.2 eV per atom above measured ones, but those of Pt's alloys with Cr or Fe (CrPt₃, FePt, FePt₃ and Fe₃Pt) lay about as far below."], "caution": "Some of these results are doubtful; see the notes after them.", "values": {"formation_energy_eV_per_atom": -0.195, "energy_above_hull_meV_per_atom": 25, "cohesive_energy_eV_per_atom": 4.53, "band_gap_eV": 0.0, "states_at_fermi_level_per_eV_per_atom": 0.26, "unenhanced_sommerfeld_coefficient_mJ_per_K2_per_mol_of_atoms": 0.61, "density_g_per_cm3": 6.89, "volume_Å3_per_atom": 10.54, "magnetic_order": "antiferromagnetic", "kind_of_order_is_decided_in_this_method": false, "net_moment_μB_per_formula_unit": 0.0, "dimensions_of_bonding": 3, "is_polar": false, "nearest_neighbours_Å": {"Co–B": 2.02, "Co–Ge": 2.43, "Mg–B": 2.49}, "neighbours": {"Mg": "3 B (1 at 2.49 and 2 at 2.62 Å), 10 Co (2 at 2.57, 4 at 2.64 and 4 at 2.71 Å) and 2 Mg at 2.80 Å", "Co1": "4 B at 2.05 Å, 6 Co (4 at 2.52 and 2 at 2.80 Å) and 4 Mg at 2.57 Å", "Co2": "2 B at 2.02 Å (87° apart), 2 Ge at 2.43 Å, 6 Co at 2.52 to 2.81 Å and 4 Mg (2 at 2.64 and 2 at 2.71 Å)", "Ge": "8 Co at 2.43 Å and 2 Ge at 2.80 Å", "B": "6 Co (4 at 2.02 and 2 at 2.05 Å) and 3 Mg (1 at 2.49 and 2 at 2.62 Å)"}, "shortest_distances_of_other_pairs_Å": {"Mg–Ge": 3.2}, "lowest_mixture_of_other_formulas": [{"formula": "CoB", "space_group": "Pnma", "share_of_atoms": 0.4, "formation_energy_eV_per_atom": -0.287, "structure_is_from": "the Materials Project"}, {"formula": "Mg2Ge", "space_group": "Fm-3m", "share_of_atoms": 0.3, "formation_energy_eV_per_atom": -0.351, "structure_is_from": "the Materials Project"}, {"formula": "Co", "share_of_atoms": 0.3}], "energy_above_that_mixture_meV_per_atom": 25}, "structure": {"cell": {"a": 8.682, "c": 2.797}, "sites": [["Mg", "4g", 0.1753, 0.6753, 0], ["Co", "2c", 0, 0.5, 0.5], ["Co", "8j", 0.0699, 0.218, 0.5], ["Ge", "2a", 0, 0, 0], ["B", "4g", 0.378, 0.878, 0]], "relaxed_in": "r²SCAN", "before_relaxation": {"source": "a calculated one from the Alexandria database", "space_group": "P4/mbm", "cell": {"a": 8.806, "c": 2.781}, "sites": [["Mg", "4g", 0.1754, 0.6754, 0], ["Co", "2c", 0, 0.5, 0.5], ["Co", "8j", 0.0698, 0.218, 0.5], ["Ge", "2a", 0, 0, 0], ["B", "4g", 0.3783, 0.8783, 0]]}}, "notes_on_the_results": {"notes": ["The formation energy is relative to hcp Mg, ferromagnetic fcc Co (lower in r²SCAN than its usual form), diamond Ge and α-rhombohedral B.", "The relaxed crystal is itself among the listed phases, one from Alexandria.", "The magnetic order is undecided, since the lowest states are too close to rank with confidence. DFT often gives a metal weak moments that the real one lacks, so this one's may not be real.", "Its electrons could fill whole bands, but these overlap the next by at least 1.03 eV."]}, "run_times": {"relaxation_and_ground_state": ["The learned potential PET-OMat, first guess at the structure, which DFT may not use (20 atoms): 8 s on 4 vCPUs (Intel Xeon).", "r²SCAN single point, 2 runs (20 atoms): 14 s (40 k-points, spin-polarised) and 20 s (224 k-points, light settings) on 4 vCPUs.", "r²SCAN single point, 12 runs (spin-polarised): from 12 s (20 atoms, 224 k-points, light settings) to 1.8 min (40 atoms, 162 k-points, light settings) on 16 vCPUs, summing to 9.6 min.", "r²SCAN relaxation, 2 runs (20 atoms, 162 k-points, spin-polarised, 6 steps): 23 to 38 s each on 16 vCPUs.", "r²SCAN single point with band energies (20 atoms, 384 k-points, bands at 184 k-points, spin-polarised): 50 s on 16 vCPUs (AMD EPYC).", "Together these used 3.1 vCPU-hours."]}}